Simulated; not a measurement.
{"formula": "Na2Pd3O4", "space_group": "Immm", "property": "surface energy and band edges", "of": {"face": "(0 1 3)", "termination": "NaO, with Pd at 0.74 Å beneath it as cut"}, "method": {"name": "r²SCAN on a slab, with HSE06 for the band edges that are marked so", "program": "dft", "known_error": "In our tests on ten faces, ionisation energies were on average 0.4 eV off in HSE06 and 0.8 in r²SCAN, and up to 1.1 and 1.7 too low (MgO), and seven faces' affinities 0.3 and 0.4 eV off on average, and up to 0.9 and 1.2; the surface energy is untested."}, "notes": ["The band edges are the crystal's own, and leave out the face's states in the gap.", "The cut breaks 12.5 Na–O (2.35 Å), 6.2 Pd–O (2.06 Å) and 3.1 Pd–Pd (2.81 Å) bonds per nm², for the two new faces together.", "The slab is bare and stoichiometric. A learned potential (PET-OMat) chose its cut and starting positions, from which r²SCAN relaxed it, with its middle held. A reconstruction may have been missed."], "caution": "The crystal's structure or ground state is in some doubt; see the notes after the results.", "structure": {"cell": {"a": 3.056, "b": 5.467, "c": 13.136}, "sites": [["Na", "4i", 0, 0, 0.2018], ["Pd", "2b", 0, 0.5, 0.5], ["Pd", "4j", 0.5, 0, 0.3932], ["O", "8l", 0, 0.2464, 0.3842]], "relaxed_in": "r²SCAN", "starting_structure": "a calculated one from the Materials Project", "slab": {"atoms": 45, "thickness_A": 17.1, "surface_cell": {"a": 3.06, "b": 10.62, "gamma": 81.7}}}, "values": {"surface_energy_J_per_m2": 0.98, "ionisation_energy_eV": 3.84, "electron_affinity_eV": 3.26, "ionisation_energy_hse06_eV": 4.5, "electron_affinity_hse06_eV": 2.52, "gap_at_face_eV": 0.12, "empty_surface_states_below_conduction_bottom_eV": 0.46, "tensile_surface_stress_averaged_over_directions_N_per_m": 0.8, "outer_atoms_move_out_from_slab_middle_A": {"Na": -0.08, "O": -0.28}}, "ground_state": {"method": "r²SCAN", "program": "dft", "energy_above_hull_meV_per_atom": 0, "magnetic_order": "none"}, "notes_on_the_results": {"notes": ["The remaining notes are on the crystal's structure and ground state.", "In our tests on compounds of Rh, Ir, Pd, Pt or Au with oxygen or a halogen, so narrow a gap in r²SCAN was typically 45 to 65% narrower than HSE06's, which may itself be too wide."]}, "run_times": {"this_property": ["The learned potential PET-OMat, first guess at the structure, which DFT may not use (9 atoms): 12 s on 4 vCPUs (AMD EPYC).", "The learned potential PET-OMat, screening and relaxations of candidate slabs, 3 runs (at most 128 atoms): from 62 s (1 face) to 5.5 min (15 faces) on 16 vCPUs, summing to 8.0 min.", "r²SCAN relaxation in a fixed cell, 10 runs (cell with vacuum): from 9 s (18 atoms, 40 k-points, 5 steps) to 76 s (72 atoms, 36 k-points, 7 steps) on 16 vCPUs, summing to 6.2 min.", "r²SCAN single point, 6 runs: from 7 s (18 atoms, 18 k-points, cell with vacuum) to 25 s (27 atoms, 14 k-points, cell with vacuum) on 4 vCPUs (AMD EPYC), summing to 98 s.", "r²SCAN single point, 10 runs: from 14 s (27 atoms, 60 k-points, cell with vacuum) to 1.9 min (72 atoms, 72 k-points, cell with vacuum) on 16 vCPUs, summing to 8.0 min.", "r²SCAN single point with band energies, 3 runs (cell with vacuum): from 25 s (27 atoms, 60 k-points, bands at 37 k-points) to 1.9 min (45 atoms, 108 k-points, bands at 25 k-points) on 16 vCPUs (AMD EPYC), summing to 2.9 min.", "r²SCAN single point with band energies, 2 runs (9 atoms, bands at 1 k-point): 6 s (135 k-points) and 10 s (288 k-points) on 4 vCPUs (AMD EPYC).", "HSE06 single point with band energies (9 atoms, 135 k-points, bands at 4 k-points): 19 s on 16 vCPUs (Intel Xeon).", "HSE06 single point, 4 runs (cell with vacuum): from 17 s (18 atoms, 18 k-points) to 6.4 min (54 atoms, 14 k-points) on 16 vCPUs, summing to 9.0 min.", "Together these used 9.3 vCPU-hours.", "These runs were for 4 cuts of its faces together."]}}